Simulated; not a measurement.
{"formula": "C6H8N4S", "space_group": "C2/c", "property": "refractive index and optical absorption", "method": {"name": "r²SCAN+rVV10 by independent particles, moved to HSE06's gap, without excitons, local fields, phonons or spin–orbit coupling", "program": "dft", "known_error": "In our tests on three crystals of molecules or rare-gas atoms the refractive index was 6 to 9% too high, partly because their relaxed cells are denser than the measured ones."}, "notes": ["Local fields, which are strong in a molecule or a molecular ion, would lower the index most along its bonds, and can halve the birefringence.", "The onsets rest on HSE06's gap, which is too narrow in such crystals, and leave out excitons, which lower a real edge and so take back much of that error, or reverse it. In our two tests, that gap lay 0.3 and 0.4 eV above the measured edge of absorption.", "Coordinates of k are in the reciprocal axes of the conventional cell.", "The remaining notes are on the crystal's structure and ground state.", "In a crystal of molecules, the gap in r²SCAN+rVV10 was typically 35 to 45% narrower than by G₀W₀ in our tests."], "structure": {"cell": {"a": 15.159, "b": 10.052, "c": 11.026, "beta": 122.38}, "sites": [["C", "8f", 0.0952, 0.1331, 0.0145], ["C", "8f", 0.1118, 0.0158, 0.9644], ["C", "8f", 0.1235, 0.2599, 0.866], ["C", "8f", 0.1268, 0.4922, 0.3618], ["C", "8f", 0.1379, 0.0237, 0.8611], ["C", "8f", 0.1444, 0.1467, 0.8111], ["H", "8f", 0.0469, 0.3154, 0.4708], ["H", "8f", 0.0768, 0.1325, 0.0971], ["H", "8f", 0.107, 0.0788, 0.507], ["H", "8f", 0.1095, 0.4334, 0.0204], ["H", "8f", 0.1353, 0.3819, 0.7254], ["H", "8f", 0.1543, 0.0663, 0.3226], ["H", "8f", 0.1719, 0.3017, 0.5325], ["H", "8f", 0.1688, 0.1569, 0.7354], ["N", "8f", 0.0999, 0.2533, 0.9663], ["N", "8f", 0.1144, 0.4819, 0.4725], ["N", "8f", 0.1179, 0.3598, 0.5363], ["N", "8f", 0.1289, 0.3834, 0.8139], ["S", "8f", 0.1441, 0.3592, 0.2826]], "relaxed_in": "r²SCAN+rVV10", "starting_structure": "a measured one from the Crystallography Open Database"}, "values": {"refractive_index_at_long_wavelengths": 1.89, "electronic_permittivity": 3.56, "refractive_index_at_589_nm": 1.95, "refractive_index_at_589_nm_by_polarisation": {"at 43° from a": 1.61, "at 11° from c": 2.02, "along b": 2.19}, "birefringence_at_long_wavelengths": 0.497, "birefringence_at_589_nm": 0.579, "abbe_number": 17, "onset_of_direct_absorption_at_1_per_μm_eV": 3.97, "onset_above_band_gap_eV": 0.07, "onset_of_direct_absorption_at_10_per_μm_eV": 4.09, "direct_absorption_at_589_nm_per_μm": 0, "efficiency_of_an_ideal_solar_cell_0.5_μm_thick_by_direct_absorption_percent": 0.0}, "ground_state": {"method": "r²SCAN+rVV10", "program": "dft", "energy_above_hull_meV_per_atom": 194, "magnetic_order": "none"}, "notes_on_the_results": {"notes": ["Every transition is moved up by 0.82 eV, which makes the least direct gap 3.93 eV, as in HSE06. The band gap in HSE06 is 3.90 eV, and without phonons nothing is absorbed between the two.", "The transition across r²SCAN+rVV10's least direct gap, at a point near k = (0.67, 0, −0.67), is forbidden or nearly so: its Kane energy 2|p|²/m is under 0.01 eV. The first transition at that point whose mean Kane energy is 1 eV or more lies 0.67 eV higher.", "Some polarisation reaches 1 per μm at 3.96 eV, and at 4.10 eV all of them do, a spread of 0.13 eV. The first polarisation lies along b and the last at 58° from c, 90° apart.", "Up to 11 eV, the mean ε₂, smoothed by 0.1 eV, has peaks of 5.6 at 4.8 eV, 3.2 at 6.3 eV, 2.8 at 7.2 eV and 2.0 at 8.6 eV.", "The remaining notes are on the crystal's structure and ground state.", "Its volume ends 6% smaller than in the measured structure from which it began. The calculation leaves out thermal and zero-point expansion."]}, "run_times": {"this_property": ["HSE06 single point with band energies (76 atoms, 8 k-points, bands at 5 k-points): 34 s on 32 vCPUs (AMD EPYC).", "r²SCAN+rVV10 single point with independent-particle optics (76 atoms, 3×3×3 k-mesh, 293 bands, k·p interpolation between the k-points): 79 s on 16 vCPUs (Intel Xeon).", "r²SCAN+rVV10 single point with independent-particle optics (76 atoms, 3×3×3 k-mesh, 1 k-point for the optics, 104 empty bands): 39 s on 16 vCPUs (Intel Xeon).", "Together these used 50 vCPU-minutes."]}}